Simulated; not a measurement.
{"formula": "MoRuB", "space_group": "Pnma", "property": "orbital make-up of the electronic states", "method": {"name": "r²SCAN, with Löwdin's projections of the states", "program": "our DFT code", "known_error": "In our tests on 61 crystals, our DFT code and VASP agreed within 0.05 eV on a centre and 1 point on a share nine times in ten, but another choice of orbitals often changes a share by 10 to 60% of itself, and typically moves a centre by 0.1 eV, or by 0.3 for an early metal's d and 0.7 for a metal's p."}, "notes": ["Our DFT code projects the states on free atoms' orbitals, made orthogonal by Löwdin's method, and our own script averages over energy, so counts and shares are approximate.", "A shell's centre is the mean energy of the middle 80% of its filled states, over all its element's atoms, and its marks are the means around their 10% and 90% points. Its count includes its share of the bonds, so a formally empty shell has one too.", "Energies are from the Fermi level, and states are counted down to −12 eV, or −17 for Mo 4d and B 2p. A shell may have gaps between its marks, so its centre is a mean and needn't be a level. Weight in a distant band can pull a mark far out, and the centre too.", "Densities of states are of both spins, and are converged to about 5%, except beside narrow peaks and in dips. Those at the Fermi level are averaged over about 0.1 eV, so beside a steep edge they take in its tail.", "The rest of the states lies in shells that aren't named, such as most elements' outer s, or in no orbital, as between the atoms. Most metals' empty p shells aren't projected on, so their neighbours' counts and shares take in part of that weight."], "structure": {"cell": {"a": 6.823, "b": 2.934, "c": 6.98}, "sites": [["Mo", "4c", 0.0246, 0.25, 0.1603], ["Ru", "4c", 0.1642, 0.25, 0.5446], ["B", "4c", 0.2543, 0.25, 0.8418]], "relaxed_in": "r²SCAN", "starting_structure": "a calculated one from the Alexandria database"}, "values": {"filled_shells": {"Mo 4d": {"electrons_per_atom": 5.1, "centre_eV": -3.09, "lower_mark_eV": -6.6, "upper_mark_eV": -0.7}, "Ru 4d": {"electrons_per_atom": 7.1, "centre_eV": -3.52, "lower_mark_eV": -6.4, "upper_mark_eV": -1.1}, "B 2p": {"electrons_per_atom": 2.4, "centre_eV": -4.32, "lower_mark_eV": -6.4, "upper_mark_eV": -1.7}}, "states_at_the_fermi_level_per_eV_per_atom": 0.42, "mean_states_per_eV_per_atom_in_ranges_from_the_fermi_level": {"−1.5 to 0 eV": 0.62, "−0.3 to 0 eV": 0.45, "0 to 0.3 eV": 0.38, "0 to 1.5 eV": 0.63}, "shares_at_the_fermi_level_percent": {"Mo 4d": 53, "Ru 4d": 35, "B 2p": 6, "the rest": 6}, "states_at_the_fermi_level_per_eV_per_atom_of_its_element": {"Mo 4d": 0.67, "Ru 4d": 0.44, "B 2p": 0.077}}, "ground_state": {"method": "r²SCAN", "program": "our DFT code", "energy_above_hull_meV_per_atom": 69, "magnetic_order": "none"}, "notes_on_the_results": {"notes": ["Within 1.5 eV of the Fermi level the density of states, per eV and atom and averaged over about 0.1 eV, is highest (1.07) at the upper end of that range. Within 1.5 eV of the Fermi level it is lowest (0.34) at +0.10 eV."]}, "run_times": {"this_property": ["Our DFT code, r²SCAN single point with density of states (12 atoms, 300 k-points, 2,200-point k-mesh for the density of states): 23 s on 16 vCPUs (AMD EPYC)."]}}